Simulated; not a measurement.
{"formula": "MnAgAu6", "space_group": "Amm2", "property": "orbital make-up of the electronic states", "method": {"name": "r²SCAN, with Löwdin's projections of the states", "program": "our DFT code", "known_error": "In our tests on 61 crystals, our DFT code and VASP agreed within 0.05 eV on a centre and 1 point on a share nine times in ten, but another choice of orbitals often changes a share by 10 to 60% of itself, and typically moves a centre by 0.1 eV, or by 0.3 for an early metal's d and 0.7 for a metal's p."}, "notes": ["Our DFT code projects the states on free atoms' orbitals, made orthogonal by Löwdin's method, and our own script averages over energy, so counts and shares are approximate.", "A shell's centre is the mean energy of the middle 80% of its filled states, over all its element's atoms, and its marks are the means around their 10% and 90% points. Its count includes its share of the bonds, so a formally empty shell has one too.", "Energies are from the Fermi level, and states are counted down to −12 eV. A shell may have gaps between its marks, so its centre is a mean and needn't be a level. Weight in a distant band can pull a mark far out, and the centre too.", "Densities of states are of both spins, and are converged to about 5%, except beside narrow peaks and in dips. Those at the Fermi level are averaged over about 0.1 eV, so beside a steep edge they take in its tail.", "These states are calculated without spin–orbit coupling, which would split Au 5d.", "The remaining notes are on the crystal's structure and ground state.", "r²SCAN can give a metal moments that are too large, or that the real one lacks, and can choose the wrong order."], "caution": "Some of these results are doubtful; see the notes after them.", "values": {"filled_shells": {"Mn 3d": {"electrons_per_atom": 5.4, "centre_eV": -3.78, "lower_mark_eV": -5.6, "upper_mark_eV": -2.4}, "Ag 4d": {"electrons_per_atom": 9.9, "centre_eV": -4.78, "lower_mark_eV": -6.4, "upper_mark_eV": -3.0}, "Au 5d": {"electrons_per_atom": 9.8, "centre_eV": -4.45, "lower_mark_eV": -6.4, "upper_mark_eV": -2.5}}, "states_at_the_fermi_level_per_eV_per_atom": 0.34, "mean_states_per_eV_per_atom_in_ranges_from_the_fermi_level": {"−1.5 to 0 eV": 0.29, "−0.3 to 0 eV": 0.36, "0 to 0.3 eV": 0.32, "0 to 1.5 eV": 0.38}, "shares_at_the_fermi_level_percent": {"Au 5d": 20, "Mn 3d": 11, "Ag 4d": 2, "the rest": 67}, "states_at_the_fermi_level_per_eV_per_atom_of_its_element": {"Mn 3d": 0.3, "Ag 4d": 0.051, "Au 5d": 0.089}}, "structure": {"cell": {"a": 4.748, "b": 5.866, "c": 9.952}, "sites": [["Mn", "2a", 0, 0, 0], ["Ag", "2a", 0, 0, 0.5003], ["Au", "2b", 0.5, 0, 0.1658], ["Au", "2b", 0.5, 0, 0.6674], ["Au", "4d", 0, 0.2502, 0.7509], ["Au", "4e", 0.5, 0.2472, 0.9194]], "relaxed_in": "r²SCAN", "starting_structure": "a calculated one from the Alexandria database"}, "ground_state": {"method": "r²SCAN", "program": "our DFT code", "energy_above_hull_meV_per_atom": 59, "magnetic_order": "antiferromagnetic"}, "notes_on_the_results": {"notes": ["Within 1.5 eV of the Fermi level the density of states, per eV and atom and averaged over about 0.1 eV, is highest (0.49) at +0.95 eV. Within 1.5 eV of the Fermi level it is lowest (0.26) at −0.80 eV.", "The rest of the states lies in shells that aren't named, such as most elements' outer s, or in no orbital, as between the atoms. At the Fermi level it is so large that the named shells are a poor description. Most metals' empty p shells aren't projected on, so their neighbours' counts and shares take in part of that weight."]}, "run_times": {"this_property": ["Our DFT code, r²SCAN single point with density of states (16 atoms, 192 k-points, 1,078-point k-mesh for the density of states, spin-polarised): 3.4 min on 16 vCPUs (AMD EPYC)."]}}